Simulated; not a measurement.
{"formula": "MnOs2O8", "space_group": "P-1", "property": "Bader charges", "method": {"name": "r²SCAN+rVV10, with Bader's analysis of the density", "program": "our DFT code", "known_error": "In our tests on over 100 crystals, our DFT code's and VASP's mean charges of an element differed by 0.01 e in the median, and by about 0.3 e at most, in perchlorates, where our DFT code's match a calculation with all the electrons."}, "notes": ["A Bader charge is not an oxidation state: in a salt it's usually smaller, and in an alloy it also counts how the atoms share the space.", "Our own script averages the atoms' charges, and gives any maximum of the density on a bond between two like atoms of a non-metal or metalloid to those atoms.", "The values leave out spin–orbit coupling.", "The remaining notes are on the crystal's structure and ground state.", "The crystal's structure is within 0.1 Å of space group C2/m.", "Without a U, the gap in r²SCAN+rVV10 of a compound with moments on an open d shell can be several times too narrow.", "r²SCAN+rVV10 can choose the wrong magnetic order, or give one to a crystal that really has none."], "caution": "The crystal's structure or ground state is in some doubt; see the notes after the results.", "values": {"mean_charges_e": {"Mn": 1.81, "Os": 2.62, "O": -0.88}, "mean_basin_volumes_Å3": {"Mn": 8.1, "Os": 11.5, "O": 13.5}}, "structure": {"cell": {"a": 5.27, "b": 5.331, "c": 5.371, "alpha": 68.13, "beta": 85, "gamma": 84.95}, "sites": [["Mn", "1a", 0, 0, 0], ["Os", "2i", 0.2958, 0.6433, 0.6379], ["O", "2i", 0.1579, 0.3608, 0.8784], ["O", "2i", 0.1633, 0.8897, 0.3571], ["O", "2i", 0.2978, 0.8443, 0.8433], ["O", "2i", 0.36, 0.4027, 0.3995]], "relaxed_in": "r²SCAN+rVV10", "starting_structure": "a calculated one from the Open Quantum Materials Database"}, "ground_state": {"method": "r²SCAN+rVV10", "program": "our DFT code", "energy_above_hull_meV_per_atom": 147, "magnetic_order": "antiferromagnetic", "kind_of_order_is_decided_in_this_method": false}, "notes_on_the_results": {"notes": ["The remaining notes are on the crystal's structure and ground state.", "The crystal's relaxation began in space group P-3 with 11 atoms in the primitive cell, and didn't keep that symmetry.", "The magnetic order is undecided, since the states that were compared may fill their orbitals differently."]}, "run_times": {"this_property": ["Our DFT code, r²SCAN+rVV10 single point with Bader charges (22 atoms, 147 k-points, spin-polarised): 1.9 min on 16 vCPUs (Intel Xeon)."]}}